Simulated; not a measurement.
{"formula": "Ni3Pt2Cu", "space_group": "C2/m", "property": "plasma frequency and Fermi velocity", "method": {"name": "r²SCAN", "program": "The DFT code and BoltzTraP2 26.3.1", "known_error": "In our tests on 28 metals, its plasma frequencies missed the measured ones by 13% in the median and were mostly too high, most of all in the magnets Fe and FeSn, at 1.7 and 2.6 times the measured."}, "notes": ["BoltzTraP2 interpolated the bands from 7922 irreducible k-points. The sums over the Fermi surface are at 300 K, without spin–orbit coupling. The plasma frequency is Drude's, unscreened. All electrons are taken to have one mean free path λ, which isn't calculated. Correlations that make electrons heavier are left out.", "These are the figures of the magnetic order that is given, and can change much with that order.", "The remaining notes are on the crystal's structure and ground state.", "r²SCAN can give a metal moments that are too large, or that the real one lacks, and can choose the wrong order."], "values": {"plasma_frequency_eV": 4.08, "rms_fermi_velocity_1e5_m_per_s": 2.84, "resistivity_times_mean_free_path_1e-16_ohm_m2": 12.6, "lowest_plasma_frequency_eV": 3.92, "highest_plasma_frequency_eV": 4.21, "resistivity_times_mean_free_path_along_best_axis_1e-16_ohm_m2": 12.1, "resistivity_times_mean_free_path_along_worst_axis_1e-16_ohm_m2": 13.5, "spin_polarisation_of_current_percent": 62}, "structure": {"cell": {"a": 13.281, "b": 3.651, "c": 7.448, "beta": 123.99}, "sites": [["Ni", "4i", 0.0796, 0, 0.4593], ["Ni", "4i", 0.2513, 0, 0.3796], ["Ni", "4i", 0.4191, 0, 0.3058], ["Pt", "4i", 0.2452, 0, 0.8625], ["Pt", "4i", 0.4173, 0, 0.7779], ["Cu", "4i", 0.0832, 0, 0.957]], "relaxed_in": "r²SCAN", "starting_structure": "a calculated one from the Alexandria database"}, "ground_state": {"method": "r²SCAN", "program": "dft", "energy_above_hull_meV_per_atom": 45, "magnetic_order": "ferromagnetic"}, "notes_on_the_results": {"notes": ["The plasma frequency is 4.21 eV along b, 4.11 at 8° from the normal to the ab plane and 3.92 at 8° from a, with a root mean square of 4.08.", "The resistivity times λ is 12.1 × 10⁻¹⁶ Ω m² along b, 12.2 at 5° from the normal to the ab plane and 13.5 at 5° from a, with a harmonic mean of 12.6.", "The mean plasma frequency is 3.68 eV for the majority spin and 1.78 eV for the minority spin, which add in squares. In these sums the two spins have 0.15 and 0.83 states per eV and atom, with root-mean-square velocities of 6.53 and 1.34 × 10⁵ m/s. With one relaxation time, the current's spin polarisation is 62%, in favour of the majority spin."]}, "run_times": {"this_property": ["r²SCAN single point with band energies, 42 runs (12 atoms, 768 k-points, spin-polarised): from 35 s (bands at 336 k-points) to 2.1 min (bands at 320 k-points) on 16 vCPUs, summing to 49 min.", "BoltzTraP2, band interpolation and Boltzmann transport, 4 runs (12 atoms): from 19 s (20 bands, 148 irreducible k-points) to 65 s (20 bands, 2,684 irreducible k-points) on 4 vCPUs (AMD EPYC), summing to 2.2 min.", "BoltzTraP2, band interpolation and Boltzmann transport (12 atoms, 20 bands, 7,922 irreducible k-points): 3.5 min on 32 vCPUs (Intel Xeon).", "Together these used 15 vCPU-hours."]}}